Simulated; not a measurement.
{"formula": "Eu2Mn5Al12", "space_group": "R-3m", "property": "dilute substitutional solute", "of": {"solute": "Ru"}, "method": {"name": "r²SCAN supercell, relaxed in a fixed cell and corrected for its strain", "program": "dft", "known_error": "In pure non-magnetic metals, plain r²SCAN missed 22 measured heats of solution by 0.13 eV on average and up to 0.5, 32 changes of volume by 0.6 Å³ and up to 3.8, with transition metals' the worst, and 18 bindings with a vacancy by 0.07 eV and up to 0.2, and all three heats at saturation were 0.3 to 0.7 eV too high; no compound was checked; no magnet was checked in this functional."}, "notes": ["An element's sites are numbered in the order in which the structure lists them.", "The remaining notes are on the crystal's structure and ground state.", "r²SCAN puts Eu's filled 4f levels too high, which narrows the gap of a compound of divalent Eu or closes it, and its volume can be 5% too small.", "r²SCAN can give a metal moments that are too large, or that the real one lacks, and can choose the wrong order."], "caution": "The crystal's structure or ground state is in some doubt; see the notes after the results.", "values": {"replaces": "Mn", "site": ["Mn", "9d", 0.5, 0, 0.5], "heat_of_solution_from_its_element_eV": -1.78, "chemical_potential_of_the_replaced_atom_for_that_heat_from_its_element_eV": -0.49, "heat_of_solution_at_saturation_eV": 0.33, "change_of_volume_Å3_per_solute_atom": 0.6}, "structure": {"cell": {"a": 9.122, "c": 13.348}, "sites": [["Eu", "6c", 0, 0, 0.3459], ["Mn", "6c", 0, 0, 0.0989], ["Mn", "9d", 0.5, 0, 0.5], ["Al", "18f", 0.285, 0, 0], ["Al", "18h", 0.1574, 0.8426, 0.1827]], "relaxed_in": "r²SCAN", "starting_structure": "a calculated one from the Materials Project"}, "ground_state": {"method": "r²SCAN", "program": "dft", "energy_above_hull_meV_per_atom": 19, "magnetic_order": "ferrimagnetic", "kind_of_order_is_decided_in_this_method": false}, "notes_on_the_results": {"notes": ["One atom of Ru took the place of one of Mn or Al or Eu in a ferrimagnetic supercell of 76 atoms that repeats every 11.4 Å, and the atoms were relaxed in the fixed cell. Each of eight unlike sites was calculated.", "Its heat of solution on Mn2 is −1.78 eV, counted from hcp Ru (space group P6_3/mmc), so dissolving it gives off heat. That is for the growth of the host that favours the solute most, with a chemical potential, counted from the element at 0 K, of −0.49 eV for Mn, in equilibrium with solid Mn₃Al₅ from Alexandria and solid MnAl from the Materials Project. The heat would be −1.48 eV on Mn1, −1.14 eV on Mn1, −0.85 eV on Al1, −0.80 eV on Al2, −0.76 eV on Al2, 1.77 eV on Eu and 1.82 eV on Eu, in the growth that favours each. At saturation the heat on Mn2 is 0.33 eV, with chemical potentials, counted from the elements at 0 K, of −2.10 eV for Ru and −0.49 eV for Mn, in equilibrium with solid EuAl₂ from the Materials Project, solid Mn₃Al₅ from Alexandria, solid MnAl from the Materials Project and solid EuRu₂Al₁₀ (structure by analogy). That heat depends on how stable solid Mn₃Al₅ and solid EuRu₂Al₁₀ really are, for which only a predicted structure was used. The higher the heat at saturation, the less dissolves.", "With the Ru on Mn2, relaxing moves the nearest atoms: 8 Al by 0.01 Å inwards on average; 2 Mn by 0.03 Å outwards on average. The Ru stays on the site, and as nearest neighbours has 8 Al at 2.57 to 2.60 Å and 2 Mn at 2.73 to 2.89 Å. By the cell's stress and the host's bulk modulus, each atom of Ru would swell the crystal by 0.6 Å³, or 4% of a mean atom's volume. The Ru has next to no moment. It changes the crystal's net moment by −1.76 μB.", "On Mn1 the Ru would change the volume by +0.4 Å³, has a moment of 0.23 μB along the host's, and has 4 Mn at 2.62 to 2.84 Å and 9 Al at 2.68 to 2.87 Å. On Mn1 it would change the volume by +2.8 Å³, has a moment of 0.63 μB along the host's, and has 4 Mn at 2.65 to 2.80 Å and 9 Al at 2.67 to 2.88 Å. On Al1 it would change the volume by +0.0 Å³, has a moment of 0.11 μB along the host's, and has 6 Al at 2.49 to 2.68 Å and 4 Mn at 2.68 to 2.91 Å. On Al2 it would change the volume by −0.6 Å³, has next to no moment, and has 6 Al at 2.62 to 2.68 Å and 3 Mn at 2.64 to 2.74 Å. On Eu it would change the volume by −8.0 Å³, ends 1.21 Å off the site, has a moment of 0.33 μB against the host's, and has 4 Al at 2.47 to 2.58 Å.", "No site between the atoms was calculated. Each cell was relaxed again after the Ru had been pushed 0.3 Å off its place, so that no symmetry could hold it. That lowered the cell's energy by 0.62 eV for the lone Ru on Eu and 0.26 eV for the lone Ru on Eu, and the results above are for those forms. A lower form may still have been missed. Zero-point motion and the entropy of vibrations are left out.", "The remaining notes are on the crystal's structure and ground state.", "The magnetic order is undecided, since the lowest states are too close to rank with confidence.", "In its magnetic order, a distortion shifts atoms by up to 0.08 Å, which is averaged out in the structure that is given."]}, "run_times": {"this_property": ["Choice of a supercell: 3 s on 16 vCPUs (AMD EPYC).", "r²SCAN single point, 33 runs (spin-polarised): from 34 s (19 atoms, 500 k-points) to 18 min (76 atoms, 5×5×5 k-mesh) on 16 vCPUs, summing to 2.3 h.", "r²SCAN relaxation in a fixed cell, 26 runs (76 atoms, 3×3×3 k-mesh, spin-polarised): from 1.8 min (4 steps) to 17 min (14 steps) on 16 vCPUs, summing to 2.5 h.", "Together these used 76 vCPU-hours.", "Its runs, timed or not, include those on the perfect crystal, but not any shared ones behind its elements' energies and its competing phases."]}}